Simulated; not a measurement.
{"formula": "GeSe", "space_group": "P6_3mc", "property": "infrared spectrum", "method": {"name": "r²SCAN+rVV10, from the harmonic vibrations at Γ and the Born charges, with the response to a field in r²SCAN", "program": "dft", "known_error": "In our tests of r²SCAN on 200 measured infrared and Raman lines of 41 crystals, half of the frequencies were within 1.6% and nine in ten within 7%, soft ones worst, but no intensity was compared with a measurement."}, "notes": ["By symmetry, the optical modes are 4E2, seen in Raman spectra alone; 3A1 + 3E1, seen in both Raman and infrared spectra; and 4B1, seen in neither.", "Only a few kinds of bond are examined in naming a mode's motion, so it may also stretch others.", "The lines are at their harmonic, transverse frequencies. Stability away from Γ wasn't calculated. Intensities are areas, averaged over directions and for a mole of the formula as it's written. A relative one has the largest as 100, and is null where symmetry forbids the line. Brackets give the direction of the field that is absorbed. Only the main shares of the kinetic energy are given."], "caution": "Some of these results are doubtful; see the notes after them.", "values": {"infrared_active_lines": 6, "strongest_line_cm-1": null}, "structure": {"cell": {"a": 3.753, "c": 15.551}, "sites": [["Ge", "2a", 0, 0, 0], ["Ge", "2b", "1/3", "2/3", 0.1247], ["Se", "2b", "1/3", "2/3", 0.414], ["Se", "2b", "1/3", "2/3", 0.7108]], "relaxed_in": "r²SCAN+rVV10", "starting_structure": "a calculated one from the Open Quantum Materials Database"}, "ground_state": {"method": "r²SCAN+rVV10", "program": "dft", "energy_above_hull_meV_per_atom": 0, "magnetic_order": "none"}, "notes_on_the_results": {"notes": ["In r²SCAN+rVV10 the gap is only 0.08 eV, under our limit of 0.1 eV, below which the response to a field may not be converged. So the spectrum's numbers are only as calculated, and none but the number of lines counts as a value.", "The Born charges, as means over directions and each element's atoms, are 2.60 for Ge and −2.60 for Se. A line's dipole needn't follow from the mean Born charges, since their principal values run from 0.35 to 3.72 for Ge and from −3.75 to −0.32 for Se.", "The remaining notes are on the crystal's structure and ground state.", "In r²SCAN+rVV10, a gap as narrow as this crystal's is often half the real one, or less."]}, "run_times": {"this_property": ["r²SCAN+rVV10 finite-difference Γ-point phonons with their ground state (8 atoms, 300 k-points): 47 s on 16 vCPUs (AMD EPYC).", "r²SCAN DFPT permittivity and Born charges with their ground state (8 atoms, 300 k-points, further k-points of its own for the field's response): 61 s on 16 vCPUs (AMD EPYC).", "Together these used 29 vCPU-minutes."]}}